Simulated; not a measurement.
{"formula": "Sc6Fe2Rh", "space_group": "Immm", "property": "magnetic ground state among collinear orders", "method": {"name": "r²SCAN", "program": "dft", "known_error": "On metals of V to Ni other than oxides and halides in our tests, it told rightly whether a magnet has a net moment or is an antiferromagnet in 82 of 96, made strong magnets' net moments 14% too large on average, and gave moments to 13 of 22 that have no magnetic order. Its competing phases and elements may have used any of our builds. Put on one zero, their energies agreed within 0.13 meV per atom in nine of ten, but about one magnetic run in fifty ended in another state."}, "notes": ["The moments are spins alone, and a site's is that within a sphere whose radius is about 0.4 of its atom's shortest bond.", "A label such as Sc1 counts that element's sites, in the structure's order.", "r²SCAN puts the magnetic metals Cr, Fe and Co too low in energy beside many of their compounds, so one that has been made can seem unstable, most of all where that element is among its competing phases.", "Plain r²SCAN's moments in the antiferromagnetic metals that we tested were about right where the measured ones are large, but 1 to 2 μB too high where those are about 2 μB or less. Plain r²SCAN also gives moments, small or large, to many metals that have no magnetic order."], "caution": "Some of these results are doubtful; see the notes after them.", "values": {"magnetic_order": "antiferromagnetic", "kind_of_order_is_decided_in_this_method": true, "net_moment_μB_per_formula_unit": 0.0, "site_moments_μB": {"Sc1": [0.27, -0.27], "Sc2": [0.24, -0.24, 0.07, -0.07], "Sc3": [0.06, -0.06], "Fe1": [2.27, -2.27], "Fe2": [2.06, -2.06]}, "list_of_orders": [{"order": "the ground state's order (spins opposed in none of the Fe2–Fe2 pairs at 2.11 Å, none of the Fe1–Fe2 pairs at 3.51 Å and half at 5.71 Å)", "energy_meV_per_magnetic_atom": -2.2}, {"order": "parallel spins", "energy_meV_per_magnetic_atom": 0}, {"order": "spins opposed in none of the Fe2–Fe2 pairs at 2.11 Å, none of the Fe1–Fe2 pairs at 3.51 Å and all at 5.71 Å", "energy_meV_per_magnetic_atom": 3.0}, {"order": "spins opposed in all of the Fe2–Fe2 pairs at 2.11 Å, none of the Fe1–Fe2 pairs at 3.51 Å and half at 5.71 Å", "energy_meV_per_magnetic_atom": 65}]}, "structure": {"cell": {"a": 8.694, "b": 8.73, "c": 9.222}, "sites": [["Sc", "8l", 0, 0.1767, 0.2061], ["Sc", "8m", 0.3237, 0, 0.2585], ["Sc", "8n", 0.3085, 0.2653, 0], ["Fe", "4e", 0.1333, 0, 0], ["Fe", "4g", 0, 0.3791, 0], ["Rh", "2b", 0, 0.5, 0.5], ["Rh", "2c", 0.5, 0.5, 0]], "relaxed_in": "r²SCAN", "starting_structure": "a calculated one from the Alexandria database"}, "ground_state": {"method": "r²SCAN", "program": "dft", "energy_above_hull_meV_per_atom": 85}, "notes_on_the_results": {"notes": ["By their coarse meshes of k-points, the list's energies can be several meV off.", "Spins are parallel out to 5.54 Å, and opposed in half of the Fe1–Fe2 pairs at 5.70 Å and in all of the Fe1–Fe1 pairs at 6.38 Å.", "This is the lowest state found from 24 collinear starts. The list's distances and energies, per Fe, are from rougher runs with fewer k-points, on the structure relaxed from parallel spins. With the two compared states relaxed and with the full k-points, this state lies 7.9 meV per Fe below parallel spins. The list leaves out further states, from +50 up.", "In its magnetic order, a distortion strains the crystal by up to 0.7% and shifts atoms by up to 0.03 Å, which is averaged out in the structure that is given."]}}